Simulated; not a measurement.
{"title": "Electromigration barriers: the Co vacancy on CoSi2(111)", "crystal": {"formula": "CoSi2", "structure": "fluorite", "space group": "Fm-3m (225)", "r²SCAN conventional cell's edges in Å, and its angles": [5.316, 5.316, 5.316, 90.0, 90.0, 90.0]}, "face": "An ideal cut, bare and relaxed, with no search for a reconstruction or segregation. It has Si outermost. Of this plane's 3 ideal cuts it's the lowest in r²SCAN, at the exact composition. Of the 5 densest lattice planes that were compared, this has the lowest r²SCAN surface energy, as the mean of a cut's two sides. Those cuts are all between whole layers. A face with only part of its top layer wasn't among them, and can be lower.", "method": "Plane-wave PAW DFT, in a periodic slab of 81 atoms, 7.6 Å thick, with its lowest layers held, about 15 Å of vacuum and a dipole correction, at the perfect crystal's lattice at 0 K, with no spin–orbit coupling or zero-point energy. The learned potential PET-MAD proposed the starting structures, and gives none of the values. Structures and vibrations are r²SCAN's, with collinear spin in a defect's cell, started on its Co, with 0.25 eV of Gaussian smearing and k-points about 0.19 Å⁻¹ apart. Energies are single points on an interpolated mesh that is twice as fine, extrapolated from 0.15 eV of smearing to none, each with a search for lower electronic and magnetic states at 0.32 Å⁻¹. PBEsol and RPBE take those structures, scaled to their own volumes of the crystal. The smooth cutoff's middle is 510 eV in r²SCAN and 390 eV in the others. The vibrations of form 2 were run separately, in 13 minutes on an H100, and aren't among its listed runs.", "lab_check": "This method missed its lab check. The main method differed from 11 measured barriers of a metal's own adatom, on faces of Al, Cu, Ir, Rh and W, by 22% on average (9 too high), and gave no value for 1 more. Our limit for passing is 20%. Vacancies, formation energies and compounds' faces are unchecked.", "our_tests": "In r²SCAN, on pure metals, larger slabs moved 47 defects' easiest barriers on average by 5% of their mean size (0.29 eV at most, and 8 by over 10%), their formation energies by 10% (0.22 eV, and 22), and 39 activation energies by 4% (0.28 eV, and 7). Denser k-points moved barriers and activation energies by under 1% on average, and δD's prefactor by up to twofold. Compounds' faces weren't tested so. A search can miss a lower form or route. ", "about": "As this defect travels it carries 1 Co atom the other way. A migration barrier is the highest saddle of the lowest route found on which the defect advances without end, over the lowest form that has the same atoms, which needn't lie on that route. How much it carries depends on its number too, so the activation energy adds its formation energy, with atoms taken from or given to the bulk. That is an effective energy at 300 °C, with the chemical potentials that the bulk's single defects set at the exact composition. δD is its number per area in equilibrium, with its vibrations' entropy, times its diffusion coefficient and an atom's volume, on a terrace with no steps or thermal expansion. Neither δD nor the activation energy is given where it forms for under 0.15 eV in this slab, since a face with so cheap a defect wouldn't stay as it was cut. Rates are from classical harmonic transition-state theory, with the forms in equilibrium with each other, and are poor for barriers under about 0.15 eV. All methods use r²SCAN's vibrations of all the free atoms, in which any mode under 0.7 THz counts as that, but for a saddle's unstable one. Diffusion is that of a walk on the listed hops. A hop with no prefactor of its own takes that of r²SCAN's limiting one, and a form with no vibrations of its own takes the entropy of r²SCAN's lowest. The walk's count of parallel paths can be threefold off. The temperatures stand for a working chip, an accelerated test and the hottest step in making its wiring, at zero pressure. The current's force isn't calculated here. Lengths are in Å, volumes in Å³, charges in e and moments in μB. Bader charges are rough, and are left out where the program found their basins unstable.", "search": {"about": "The potential tried hops of near atoms of either element into an empty site, and of two in a chain where one alone fell back. The defect had to stay within about 5 Å across, with at most three further misplaced atoms or empty sites, and no deeper than 1.6 Å. It sought no saddle over 7 eV. r²SCAN screened the likely hops by single points, and refined the lowest routes by climbing-image elastic bands.", "on the potential": {"forms": 30, "elastic bands": 119}, "in r²SCAN": {"single points": 22, "relaxations": 5, "elastic bands": 4}}, "effective formation energy of its lowest form, eV": {"r²SCAN": 0.1}, "supercell": [[5.638, -9.7653, 0.0], [5.638, 9.7653, 0.0], [0.0, 0.0, 23.0]], "top layers of the clean face, in r²SCAN": {"Si": {"mean Bader charge": 0.48}, "Co": {"mean Bader charge": -1.01}}, "forms, with energies over each method's lowest": [{"form": 1, "energy, eV": {"r²SCAN": 0.0, "PBEsol": 0.0, "RPBE": 0.09}, "in r²SCAN": {"parts": [{"part": "Co vacancy", "site's depth under the top": 0.7, "neighbours": {"Si": "3 at 2.29, 1 at 2.32, 3 at 2.44"}, "neighbours in the perfect cell": {"Si": "3 at 2.27, 1 at 2.30, 3 at 2.31"}, "neighbours' mean Bader charges": {"Si": 0.38}}], "structure": {"elements, in order": "Si18Co9Si36Co17", "positions": [[0.0, 0.0, 6.5], [1.8793, 1.085, 8.0345], [1.8793, 3.2551, 6.5], [3.7587, 4.3401, 8.0345], [3.7587, 6.5102, 6.5], [5.638, 7.5952, 8.0345], [1.8793, -3.2551, 6.5], [3.7587, -2.1701, 8.0345], [3.7587, 0.0, 6.5], [5.638, 1.085, 8.0345], [5.638, 3.2551, 6.5], [7.5173, 4.3401, 8.0345], [3.7587, -6.5102, 6.5], [5.638, -5.4252, 8.0345], [5.638, -3.2551, 6.5], [7.5173, -2.1701, 8.0345], [7.5173, 0.0, 6.5], [9.3966, 1.085, 8.0345], [3.7587, 2.1701, 7.2672], [5.638, 5.4252, 7.2672], [1.8793, -1.085, 7.2672], [5.638, -1.085, 7.2672], [7.5173, 2.1701, 7.2672], [3.7587, -4.3401, 7.2672], [7.5173, -4.3401, 7.2672], [9.3966, -1.085, 7.2672], [5.638, -7.5952, 7.2672], [3.7472, 2.1636, 9.5441], [-0.0001, 0.0002, 11.1085], [1.8665, 1.0778, 12.6599], [3.809, 2.1994, 14.0907], [5.6379, 5.4384, 9.5441], [1.8861, 3.2658, 11.1467], [3.7429, 4.3494, 12.6431], [5.6379, 5.3674, 14.0906], [1.8844, -1.0878, 9.526], [3.7529, 6.4991, 11.1467], [5.6378, 7.6104, 12.6599], [2.0275, -1.1702, 14.1179], [5.638, -1.0883, 9.5337], [1.885, -3.2661, 11.1466], [3.7773, -2.1806, 12.6357], [5.638, -1.0741, 14.0931], [7.5287, 2.1636, 9.5441], [3.7712, 0.0008, 11.1466], [5.6379, 1.0673, 12.643], [7.4669, 2.1995, 14.0905], [3.7615, -4.3383, 9.5337], [5.6379, 3.2553, 11.1348], [7.5328, 4.3495, 12.6431], [3.7493, -4.3451, 14.0932], [7.5143, -4.3383, 9.5337], [3.7518, -6.4995, 11.1466], [5.6379, -5.4033, 12.6357], [7.5264, -4.3453, 14.0932], [9.3915, -1.0878, 9.526], [5.6379, -3.2549, 11.1301], [7.4986, -2.1806, 12.6358], [9.2482, -1.1704, 14.1179], [5.6379, -7.5891, 9.526], [7.5047, 0.0008, 11.1466], [9.4095, 1.0779, 12.6599], [5.6378, -7.4237, 14.1177], [1.8597, 1.0739, 10.3818], [3.7558, 4.3419, 10.3436], [1.8867, 3.2156, 13.4537], [5.6379, 7.618, 10.3818], [3.7966, 6.5238, 13.4537], [3.755, -2.1678, 10.3484], [1.8411, -3.2413, 13.4536], [5.6379, 1.082, 10.3435], [3.7281, 0.0265, 13.4536], [7.52, 4.3419, 10.3436], [5.6379, 3.2554, 13.4188], [5.6379, -5.4291, 10.3484], [3.751, -6.5495, 13.4536], [7.5209, -2.1678, 10.3484], [5.6379, -3.2548, 13.4118], [9.4162, 1.0739, 10.3818], [7.5479, 0.0266, 13.4535]]}}}, {"form": 2, "energy, eV": {"r²SCAN": 0.09, "PBEsol": 0.07, "RPBE": 0.0}, "in r²SCAN": {"parts": [{"part": "Si vacancy", "site's depth under the top": 0.0}, {"part": "Si on Co's site", "site's depth under the top": 0.7}], "the parts' distances from each other, from an antisite's lattice site": [2.27], "its vibrations' entropy over form 1's, in k": -0.9, "its share of these defects at 300 °C": 0.17}}, {"form": 3, "energy, eV": {"r²SCAN": 0.8, "PBEsol": 0.87, "RPBE": 0.69}, "in r²SCAN": {"parts": [{"part": "Si vacancy", "site's depth under the top": 1.4}, {"part": "Si on Co's site", "site's depth under the top": 0.7}], "the parts' distances from each other, from an antisite's lattice site": [2.31]}}, {"form": 4, "energy, eV": {"r²SCAN": 0.9, "PBEsol": 0.95, "RPBE": 0.83}, "in r²SCAN": {"parts": [{"part": "Si vacancy", "site's depth under the top": 0.0}, {"part": "Si on Co's site", "site's depth under the top": 0.7}, {"part": "Si on Co's site", "site's depth under the top": 0.7}, {"part": "Co on Si's site", "site's depth under the top": 1.4, "moment": 1.36}], "the parts' distances from each other, from an antisite's lattice site": [2.27, 2.27, 2.6, 3.76, 2.31, 2.31]}}, {"form": 5, "energy, eV": {"r²SCAN": 1.1, "PBEsol": 1.07, "RPBE": 1.02}, "in r²SCAN": {"parts": [{"part": "Co vacancy", "site's depth under the top": 0.7}, {"part": "Si on Co's site", "site's depth under the top": 0.7}, {"part": "Co on Si's site", "site's depth under the top": 1.4, "moment": 1.15}], "the parts' distances from each other, from an antisite's lattice site": [3.76, 2.31, 2.31]}}], "hops, with energies likewise": [{"hop": 1, "from form": 1, "to form": 3, "moves": ["Si goes 2.28 Å, from Si's site to Co's site"], "saddle, eV": {"r²SCAN": 0.86, "PBEsol": 0.9, "RPBE": 0.76}}, {"hop": 2, "from form": 5, "to form": 4, "moves": ["Si goes 1.77 Å, from Si's site to Co's site"], "saddle, eV": {"r²SCAN": 1.28, "PBEsol": 1.07, "RPBE": 1.06}, "r²SCAN Vineyard prefactor from form 1, THz": 58.0}, {"hop": 3, "from form": 5, "to form": 3, "moves": ["Co goes 2.04 Å, from Si's site to Co's site"], "saddle, eV": {"r²SCAN": 1.28, "PBEsol": 1.35, "RPBE": 1.2}, "r²SCAN Vineyard prefactor from form 1, THz": 4.8}], "directions": {"in any direction": {"the hops in one period of r²SCAN's route, each in some orientation and sense": [3, 1, 1, 3, 2, 2], "limiting hop": {"r²SCAN": 3, "PBEsol": 3, "RPBE": 3}, "migration barrier, eV": {"r²SCAN": 1.28, "PBEsol": 1.35, "RPBE": 1.2, "spread": "0.15 eV, or 12% of their mean size"}, "rates": {"r²SCAN unstable mode, i THz": 4.3, "r²SCAN Vineyard prefactor from form 1, in the fixed cell, THz": 4.8, "prefactor in a method with another limiting hop or lowest form, from r²SCAN's vibrations of those, as used, THz": {"RPBE": 12.0}, "log10 of the passages over one such saddle each way, per second, over the number of defects in the lowest form": {"100 °C": {"r²SCAN": -4.7, "PBEsol": -5.6, "RPBE": -3.1, "spread": 2.5}, "300 °C": {"r²SCAN": 1.4, "PBEsol": 0.8, "RPBE": 2.5, "spread": 1.7}, "400 °C": {"r²SCAN": 3.1, "PBEsol": 2.6, "RPBE": 4.1, "spread": 1.5}}}, "log10 of the defect's own diffusion coefficient at 300 °C, in cm²/s": {"r²SCAN": -13.7, "PBEsol": -14.3, "RPBE": -13.0}, "limiting saddle, in r²SCAN": {"moving atoms": [{"element": "Co", "off the straight line": 0.07, "neighbours": {"Si": "2 at 2.28, 1 at 2.31, 1 at 2.63", "Co": "1 at 2.65, 1 at 2.73"}, "Bader charge": -0.14, "moment": 1.27}], "structure": {"elements, in order": "Si18Co9Si36Co17", "positions": [[0.0, 0.0, 6.5], [1.8793, 1.085, 8.0345], [1.8793, 3.2551, 6.5], [3.7587, 4.3401, 8.0345], [3.7587, 6.5102, 6.5], [5.638, 7.5952, 8.0345], [1.8793, -3.2551, 6.5], [3.7587, -2.1701, 8.0345], [3.7587, 0.0, 6.5], [5.638, 1.085, 8.0345], [5.638, 3.2551, 6.5], [7.5173, 4.3401, 8.0345], [3.7587, -6.5102, 6.5], [5.638, -5.4252, 8.0345], [5.638, -3.2551, 6.5], [7.5173, -2.1701, 8.0345], [7.5173, 0.0, 6.5], [9.3966, 1.085, 8.0345], [3.7587, 2.1701, 7.2672], [5.638, 5.4252, 7.2672], [1.8793, -1.085, 7.2672], [5.638, -1.085, 7.2672], [7.5173, 2.1701, 7.2672], [3.7587, -4.3401, 7.2672], [7.5173, -4.3401, 7.2672], [9.3966, -1.085, 7.2672], [5.638, -7.5952, 7.2672], [3.7641, 2.1643, 9.5333], [0.0069, 0.0098, 11.1224], [0.1595, 0.0345, 13.6966], [3.81, 2.1164, 14.0063], [5.6323, 5.4316, 9.5407], [1.8837, 3.2609, 11.0435], [3.7027, 4.2882, 12.6334], [5.6569, 5.3677, 14.0555], [1.8863, -1.0764, 9.535], [3.7566, 6.5145, 11.1278], [5.6321, 7.5315, 12.6203], [2.0595, -1.2724, 14.2502], [5.635, -1.0915, 9.5345], [1.878, -3.2758, 11.1293], [3.7605, -2.1969, 12.6073], [5.5722, -1.1053, 14.0143], [7.5321, 2.1624, 9.5383], [3.7742, -0.014, 11.1036], [5.6368, 1.0492, 12.623], [7.4476, 2.1868, 14.0753], [3.7551, -4.3568, 9.5289], [5.634, 3.2519, 11.1342], [7.5034, 4.3049, 12.6311], [3.7013, -4.3474, 14.0438], [7.5071, -4.3295, 9.5188], [3.7454, -6.5037, 11.1468], [5.6768, -5.5121, 12.6226], [7.5134, -4.156, 14.1362], [9.3952, -1.085, 9.5274], [5.6329, -3.2587, 11.1157], [7.4966, -2.1746, 12.6166], [9.2951, -1.1567, 14.1706], [5.6363, -7.6079, 9.5247], [7.5063, -0.0032, 11.126], [9.3352, 1.0917, 12.6571], [5.5736, -7.4505, 14.2055], [1.8823, 1.0848, 10.4348], [3.7426, 4.349, 10.3544], [1.8056, 1.948, 12.9442], [5.6401, 7.6169, 10.3634], [3.7777, 6.4639, 13.4474], [3.7525, -2.1882, 10.334], [1.8441, -3.2838, 13.4416], [5.6423, 1.0858, 10.3363], [3.6714, 0.0039, 13.3609], [7.5143, 4.3325, 10.3383], [5.585, 3.2445, 13.4396], [5.6427, -5.4335, 10.3535], [3.7469, -6.5304, 13.4774], [7.5181, -2.1705, 10.347], [5.6192, -3.3438, 13.4173], [9.4141, 1.0776, 10.386], [7.5134, -0.0124, 13.4304]]}}}}, "for reference, copper's vacancy on (111), calculated alike": {"migration barrier, eV": {"r²SCAN": 0.74, "PBEsol": 0.75, "RPBE": 0.63}, "activation energy, with its formation, eV": {"r²SCAN": 1.61, "PBEsol": 1.68, "RPBE": 1.35}}, "doubts": ["In r²SCAN the Co vacancy on (111) forms for under 0.15 eV, so in equilibrium this face wouldn't stay as it was cut.", "Some of these results are doubtful; see the notes after them."], "notes_on_the_results": {"doubts": ["A limiting hop's elastic band was stopped when it had nearly converged, or the program doubted it.", "In a run of the vibrations the program warned that the electronic state is probably unstable, so the entropies and prefactors are less sure.", "In a run of the vibrations the program warned that an open shell of electrons makes a harmonic frequency unsure, so the entropies and prefactors are less sure.", "In r²SCAN the Si adatom on (111) forms for under 0.15 eV, so in equilibrium this face wouldn't stay as it was cut."]}, "run_times": ["r²SCAN relaxation of the crystal, and its stresses in each functional, in the DFT code (3 atoms): 21 s on 16 vCPUs (AMD EPYC).", "r²SCAN relaxation of the clean face in the DFT code (9 atoms): 6 s on 16 vCPUs (AMD EPYC).", "r²SCAN relaxation, 6 runs (80 to 81 atoms): 13 to 19 s each on one H200.", "r²SCAN single point, with a search for lower electronic states, in the DFT code, 9 runs (80 to 81 atoms): 19 to 30 s each on one H200.", "PBEsol single point, with a search for lower electronic states, in the DFT code, 9 runs (80 to 81 atoms): 14 to 20 s each on one H200.", "RPBE single point, with a search for lower electronic states, in the DFT code, 9 runs (80 to 81 atoms): 15 to 22 s each on one H200.", "r²SCAN vibrations in the DFT code, 4 runs (80 to 81 atoms): 25 to 2,096 s each on one H200.", "search for forms and paths on a learned potential (80 atoms): 1,009 s on 16 vCPUs (AMD EPYC).", "r²SCAN single points on proposed structures in the DFT code, 4 runs (80 atoms): 24 to 40 s each on one H200.", "r²SCAN climbing-image elastic band in the DFT code, 4 runs (80 atoms): 53 to 130 s each on one H200."]}